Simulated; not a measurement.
{"formula": "Ba2UO2N2", "space_group": "I4/mmm", "property": "electric field gradients and quadrupole couplings", "method": {"name": "r²SCAN", "program": "dft", "known_error": "In our tests on 74 crystals, 83 quadrupole couplings of various elements lay typically 10% from the measured ones, and within 25% four times in five, though small ones can be far off."}, "notes": ["The gradients are for atoms at rest. Vzz is the tensor's principal value of largest size. A coupling is the size of eQVzz/h, for the isotope's tabulated quadrupole moment Q (Stone, IAEA, INDC(NDS)-0833, 2021). The gradients are calculated with harder PAW data than usual, which can change the gradients at elements other than U by about a tenth.", "Spin–orbit coupling is left out, which can move the gradients at and beside U. In our tests it moved some heavy elements' by next to nothing, and Bi's in Bi₂Se₃ by over half.", "The remaining notes are on the crystal's structure and ground state.", "In our tests against measurement, r²SCAN bound U₂N₃ too strongly, by 0.12 to 0.15 eV per atom, though it had UN's formation energy right.", "The gap in r²SCAN is typically 20 to 30% too narrow, by our tests.", "With spin–orbit coupling a gap in r²SCAN is usually too narrow, so it needn't be nearer the real one than the gap without."], "values": {"sites": {"Ba": {"Vzz_1e21_V_per_m2": -10.7, "asymmetry": 0.0, "isotope": "137Ba", "quadrupole_coupling_size_MHz": 60.8, "highest_NQR_line_MHz": 30.4}, "U": {"Vzz_1e21_V_per_m2": -9.69, "asymmetry": 0.0, "Vzz_axis": "along c (towards a neighbouring O)"}, "O": {"Vzz_1e21_V_per_m2": -1.22, "asymmetry": 0.0, "isotope": "17O", "quadrupole_coupling_size_MHz": 0.755, "highest_NQR_line_MHz": 0.226}, "N": {"Vzz_1e21_V_per_m2": -0.83, "asymmetry": 0.23, "isotope": "14N", "quadrupole_coupling_size_MHz": 0.411, "highest_NQR_line_MHz": 0.333}}}, "structure": {"cell": {"a": 4.281, "c": 13.803}, "sites": [["Ba", "4e", 0, 0, 0.352], ["U", "2a", 0, 0, 0], ["O", "4e", 0, 0, 0.1587], ["N", "4c", 0, 0.5, 0]], "relaxed_in": "r²SCAN", "starting_structure": "a calculated one from the Alexandria database"}, "ground_state": {"method": "r²SCAN", "program": "dft", "energy_above_hull_meV_per_atom": 0, "magnetic_order": "none"}, "run_times": {"this_property": ["r²SCAN single point with electric field gradients (7 atoms, 288 k-points, 800 eV cutoff): 40 s on 4 vCPUs (Intel Xeon)."]}}